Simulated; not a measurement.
{"formula": "VO", "space_group": "Pmmn", "property": "relaxed structure and ground state", "method": {"name": "RPBE", "program": "dft", "in_general": "The crystal is relaxed with density functional theory in a plane-wave PAW code, using RPBE, a GGA functional, with spin. DFT starts from a learned potential's guess (PET-MAD or PET-OMat) where that lies near the starting structure, and from the starting structure too where the guess goes far. A few collinear magnetic orders are tried wherever a moment survives, and the relaxation keeps the starting symmetry unless such an order lowers it. All this is at 0 K, for perfectly ordered crystals, without zero-point energy, spin–orbit coupling, a Hubbard U or long-range dispersion forces.", "caveats": ["Real VO has many of both its V and its O sites empty. This is the ideal structure, with none empty."]}, "values": {"volume_Å3_per_atom": 9.93, "density_g_per_cm3": 5.6, "formation_energy_eV_per_atom": -1.532, "band_gap_eV": 0.68, "least_direct_gap_eV": 1.0, "magnetic_order": "antiferromagnetic", "net_spin_moment_μB_per_formula_unit": 0.0, "largest_atomic_spin_moment_μB": 1.85}, "structure": {"origin_choice": 2, "cell": {"a": 3.211, "b": 4.245, "c": 2.915}, "sites": [["V", "2a", 0.25, 0.25, 0.1913], ["O", "2b", 0.25, 0.75, 0.2992]], "relaxed_in": "RPBE", "starting_structure": "a calculated one from the Materials Project", "before_relaxation": {"space_group": "Fm-3m", "cell": {"a": 4.419}, "sites": [["V", "4a", 0, 0, 0], ["O", "4b", 0.5, 0.5, 0.5]]}}, "notes_on_the_results": {"notes": ["Relaxed VO: space group Pmmn, 4 atoms in the primitive cell, 9.93 Å³ per atom, 5.60 g/cm³", "The crystal began in space group Fm-3m with 2 atoms in the primitive cell, and lost some of that symmetry.", "Neighbours: V has 6 O (4 at 2.15 and 2 at 2.19 Å) and 6 V (4 at 2.89 and 2 at 2.91 Å) [VO₆ octahedron, angles 84 to 97°]. O has 6 V (4 at 2.15 and 2 at 2.19 Å).", "Formation energy: −1.532 eV per atom, from bcc V (space group Im-3m) and O₂ molecules.", "Magnetism: antiferromagnetic, with no net moment. Spins are opposed in all of the V–V pairs at 2.89 Å and in all at 2.91 Å. The spins form (001) layers 1.1 to 1.8 Å apart, two up and two down. In the usual cubic axes of the undistorted crystal, they are (110) layers. The pairs that O bridges at over 140° are V–O–V at 4.25 Å (163°), all parallel; and V–O–V at 4.34 Å (179°), all opposed. The moments within atomic spheres, whose radii are about 0.4 of each atom's shortest bond and so grow with it, are V ±1.85 μB.", "This is the lowest state found from 17 collinear starts. On the structure relaxed from parallel spins, rougher runs with fewer k-points give the states these energies in meV per V, by the share of V–V pairs that are opposed: 2/3 at 3.07 Å and 1/3 at 4.35 Å, −390; 2/3 at 3.07 Å and none at 4.35 Å, −345; 7/12 at 3.07 Å and half at 4.35 Å, −328; this order (half at 3.07 Å and 2/3 at 4.35 Å), −313; half at 3.07 Å and all at 4.35 Å, −288; parallel, 0. With each relaxed and with the full k-points, this state lies 483 meV per V below parallel spins. The order that is lowest in the list ends 93 meV per V above this one. The list leaves out further states, from −207 up. In the list, the states at −345 and 0 are metals.", "Band gap (RPBE): 0.68 eV, indirect. The least direct gap is 1.00 eV. That is in the zone of the magnetic cell, which is twice as large as the crystal's primitive cell and folds its bands."]}, "run_times": {"this_calculation": ["The learned potential PET-OMat, first guess at the structure, which DFT may not use (2 atoms): 6 s on 4 vCPUs (AMD EPYC).", "RPBE single point, 24 runs: from 1 s (2 atoms, 432 k-points, spin-polarised) to 9 s (8 atoms, 256 k-points, spin-polarised, light settings) on 4 vCPUs (Intel Xeon), summing to 81 s.", "RPBE relaxation, 8 runs (spin-polarised): from 2 s (4 atoms, 500 k-points, 2 steps) to 2.4 min (8 atoms, 210 k-points, 10 steps) on 4 vCPUs, summing to 5.0 min.", "RPBE relaxation, 2 runs (8 atoms, spin-polarised): 16 s (240 k-points, 11 steps) and 27 s (216 k-points, 2 steps) on 16 vCPUs (Intel Xeon).", "RPBE single point with band energies (8 atoms, 480 k-points, bands at 270 k-points, spin-polarised): 7 s on 16 vCPUs (Intel Xeon).", "RPBE single point with band energies (8 atoms, 480 k-points, bands at 35 k-points, spin-polarised): 11 s on 4 vCPUs (Intel Xeon).", "Together these used 40 vCPU-minutes."]}}